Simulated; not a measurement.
{"material": "amorphous Hf₀.₉Si₀.₁O₂ on InP", "family": "amorphous insulators on silicon, germanium and other cubic channels", "design": {"channel": "InP", "host": "Hf", "guest": "Si", "share": 0.1, "nitrogen": 0}, "what": "one periodic stack of amorphous Hf₀.₉Si₀.₁O₂ and InP(001), with two interfaces", "formula": "Hf42In48O106P40Si5", "method": "A stack is periodic, with two abrupt interfaces on InP(001), and has no native oxide, interlayer, hydrogen or fixed charge. Both of the channel's faces end in In. The insulator has just enough extra anions to take the electrons of the faces' cut bonds. The insulator was melted and quenched between the faces by the learned potential PET-MAD, with every mass set to 25 u, under restraints that keep the channel whole, its back bonds free of anions, the anions apart and the film unpolarised. Then r²SCAN relaxed it for up to about eight steps at one k-point, with the channel's inner planes held, and lined up the two sides by the potentials at their atoms. The insulator's edges are medians over 6 cells of the glass alone, which PET-MAD quenched and r²SCAN relaxed. They are from PBE0 with 1/ε∞ of exact exchange, in one snapshot of PET-MAD's zero-point and 300 K vibrations. The channel's edges are HSE06's at r²SCAN's lattice, with the valence edge raised as spin–orbit coupling raises r²SCAN's. The code is our DFT code, but for the channel's lattice and spin–orbit shift and the glass's ε∞, which are VASP's.", "check_against_measurements": {"summary": "This method failed its check, against internal photoemission from one group on 12 channels and photoemission from seven groups on silicon. Between channels, a change in the insulator's conduction edge over the channel's valence edge was 0.68 eV off (root mean square), where 0.5 was allowed and predicting no change gives 0.70. A change of insulator was 0.69 eV off for electrons, against 0.64, and 0.87 for holes, against 0.92. Without silica, both were about twice as far off as predicting no change. Against internal photoemission, the conduction edges of insulators other than silica lay 0.5 eV too low on silicon, on average, and 0.5 eV too high on germanium. Barriers for holes were 0.7 eV too high on average, and Al₂O₃'s and HfO₂'s on silicon 0.9 to 2.3 eV too high. Nine of the alloy channels weren't compared, SiGe among them. The channel's gap, which the barrier for electrons subtracts, is unchecked, as are the density, the permittivity and the bonds.", "properties": {}}, "caveats": ["The potential feels no long-range field, and it sets where the ions near the interface end up, and so the interface's dipole. Melting eight pairs again in r²SCAN moved their mean barriers by up to 0.7 eV, and the standard errors leave that out.", "A stack has a gap if r²SCAN gives it over 0.3 eV at its one k-point. The others are averaged in, and the mean is unsound if they are the majority.", "By our own rule, a cell is partly crystallised if its cations' strongest Bragg peak is over half a perfect crystal's. Glassy ones have 0.15 to 0.4 of it, and some lie between.", "The hybrid's gaps of these glasses can miss those of real films by about 2 eV either way. Silica's is 9.9 eV against a measured 8.9 (Afanas'ev and Stesmans, 2000)."], "this_stack": {"electron_barrier_ev": 3.082, "hole_barrier_ev": 2.068, "r2scan_gap_at_one_k_point_ev": 1.721}, "mean_of_all_stacks": {"electron_barrier_ev": 2.869, "hole_barrier_ev": 2.281, "percent_with_a_gap": 100.0}, "partly_crystallised": false, "strongest_bragg_peak_of_the_cations": 0.218, "mean_atom_of_the_channel_faces": {"bonds_to_insulator_anions": 2.312, "bonds_to_insulator_cations": 0.188, "bonds_along_the_face": 0.0, "share_with_under_four_bonds": 0.0}, "largest_force_left_ev_angstrom": 0.042, "quench_ps": 13.8, "structure_from_learned_potential": {"lattice_angstrom": [[11.81, 0.0, 0.0], [0.0, 11.81, 0.0], [0.0, 0.0, 31.703]], "sites_fractional": [["In", 0.993, 0.9832, 0.4551], ["In", 0.2319, 0.2216, 0.4568], ["In", 0.0141, 0.4964, 0.4606], ["In", 0.2183, 0.7611, 0.4812], ["In", 0.5133, 0.0265, 0.4928], ["In", 0.7639, 0.2632, 0.4671], ["In", 0.488, 0.5041, 0.4661], ["In", 0.7553, 0.7648, 0.4515], ["P", 0.1284, 0.3686, 0.4134], ["P", 0.3914, 0.1127, 0.4242], ["P", 0.1337, 0.864, 0.4162], ["P", 0.3631, 0.641, 0.426], ["P", 0.6264, 0.3831, 0.4225], ["P", 0.8693, 0.1256, 0.4187], ["P", 0.6049, 0.8905, 0.4261], ["P", 0.8791, 0.6214, 0.4152], ["In", 0.9958, 0.2459, 0.3707], ["In", 0.2572, 0.0015, 0.3742], ["In", 0.0019, 0.7483, 0.3706], ["In", 0.2572, 0.507, 0.3734], ["In", 0.5013, 0.2506, 0.3758], ["In", 0.7412, 0.9983, 0.3737], ["In", 0.4951, 0.752, 0.3756], ["In", 0.7474, 0.4982, 0.372], ["P", 0.125, 0.125, 0.3259], ["P", 0.375, 0.375, 0.3259], ["P", 0.125, 0.625, 0.3259], ["P", 0.375, 0.875, 0.3259], ["P", 0.625, 0.125, 0.3259], ["P", 0.875, 0.375, 0.3259], ["P", 0.625, 0.625, 0.3259], ["P", 0.875, 0.875, 0.3259], ["In", 0.0, 0.0, 0.2794], ["In", 0.25, 0.25, 0.2794], ["In", 0.0, 0.5, 0.2794], ["In", 0.25, 0.75, 0.2794], ["In", 0.5, 0.0, 0.2794], ["In", 0.75, 0.25, 0.2794], ["In", 0.5, 0.5, 0.2794], ["In", 0.75, 0.75, 0.2794], ["P", 0.125, 0.375, 0.2328], ["P", 0.375, 0.125, 0.2328], ["P", 0.125, 0.875, 0.2328], ["P", 0.375, 0.625, 0.2328], ["P", 0.625, 0.375, 0.2328], ["P", 0.875, 0.125, 0.2328], ["P", 0.625, 0.875, 0.2328], ["P", 0.875, 0.625, 0.2328], ["In", 0.0, 0.25, 0.1863], ["In", 0.25, 0.0, 0.1863], ["In", 0.0, 0.75, 0.1863], ["In", 0.25, 0.5, 0.1863], ["In", 0.5, 0.25, 0.1863], ["In", 0.75, 0.0, 0.1863], ["In", 0.5, 0.75, 0.1863], ["In", 0.75, 0.5, 0.1863], ["P", 0.125, 0.125, 0.1397], ["P", 0.375, 0.375, 0.1397], ["P", 0.125, 0.625, 0.1397], ["P", 0.375, 0.875, 0.1397], ["P", 0.625, 0.125, 0.1397], ["P", 0.875, 0.375, 0.1397], ["P", 0.625, 0.625, 0.1397], ["P", 0.875, 0.875, 0.1397], ["In", 0.0083, 0.9941, 0.092], ["In", 0.2542, 0.2437, 0.0928], ["In", 0.9988, 0.4983, 0.0935], ["In", 0.2575, 0.7442, 0.0966], ["In", 0.5049, 0.0012, 0.0909], ["In", 0.7498, 0.2479, 0.091], ["In", 0.5061, 0.4948, 0.0935], ["In", 0.7584, 0.7453, 0.0934], ["P", 0.1266, 0.3722, 0.0484], ["P", 0.3809, 0.1268, 0.042], ["P", 0.1513, 0.873, 0.0505], ["P", 0.3815, 0.6233, 0.0491], ["P", 0.6279, 0.3803, 0.0406], ["P", 0.8767, 0.1184, 0.046], ["P", 0.644, 0.8761, 0.0456], ["P", 0.8832, 0.6253, 0.0444], ["In", 0.9996, 0.2501, 0.0031], ["In", 0.2921, 0.9699, 0.9959], ["In", 0.0309, 0.7466, 0.0048], ["In", 0.2335, 0.5211, 0.0063], ["In", 0.4652, 0.2936, 0.9986], ["In", 0.7938, 0.9622, 0.9968], ["In", 0.5225, 0.7363, 0.0067], ["In", 0.7614, 0.5039, 0.995], ["O", 0.0416, 0.7326, 0.5736], ["Hf", 0.4662, 0.9025, 0.6946], ["Si", 0.3353, 0.6981, 0.7652], ["O", 0.2468, 0.2083, 0.891], ["Hf", 0.4274, 0.6851, 0.5717], ["O", 0.9767, 0.3557, 0.595], ["O", 0.0417, 0.5993, 0.7175], ["Hf", 0.9255, 0.722, 0.8603], ["O", 0.3271, 0.8048, 0.6032], ["O", 0.3969, 0.9083, 0.849], ["O", 0.6252, 0.6429, 0.9662], ["Hf", 0.9531, 0.4425, 0.9182], ["O", 0.6427, 0.8986, 0.8254], ["Hf", 0.8271, 0.1736, 0.9164], ["O", 0.5349, 0.588, 0.5253], ["Hf", 0.1856, 0.0504, 0.5363], ["Hf", 0.8675, 0.4042, 0.5497], ["O", 0.7361, 0.0581, 0.7299], ["O", 0.7794, 0.778, 0.8978], ["Hf", 0.2832, 0.3711, 0.539], ["O", 0.3734, 0.664, 0.8144], ["O", 0.1814, 0.8764, 0.5334], ["Hf", 0.827, 0.9238, 0.7088], ["O", 0.4465, 0.2565, 0.936], ["O", 0.2263, 0.2936, 0.6471], ["Hf", 0.0212, 0.9624, 0.9265], ["Hf", 0.4325, 0.435, 0.7361], ["O", 0.2948, 0.5377, 0.8951], ["O", 0.3965, 0.5902, 0.62], ["Hf", 0.3066, 0.0573, 0.8619], ["O", 0.2027, 0.4727, 0.5844], ["Si", 0.7313, 0.2083, 0.8201], ["O", 0.8936, 0.0672, 0.6772], ["O", 0.9589, 0.6023, 0.6402], ["O", 0.9951, 0.1608, 0.9453], ["O", 0.2338, 0.2189, 0.527], ["Hf", 0.8902, 0.172, 0.7301], ["Hf", 0.7012, 0.1354, 0.5553], ["O", 0.5967, 0.9581, 0.9122], ["O", 0.9777, 0.7192, 0.7933], ["Hf", 0.3014, 0.459, 0.6362], ["O", 0.1481, 0.9796, 0.9629], ["Hf", 0.9136, 0.7292, 0.528], ["O", 0.9404, 0.008, 0.7532], ["O", 0.3875, 0.0293, 0.9204], ["Si", 0.0753, 0.6044, 0.668], ["Hf", 0.404, 0.9612, 0.5983], ["O", 0.3118, 0.1456, 0.8058], ["O", 0.7962, 0.527, 0.9309], ["O", 0.1435, 0.4509, 0.5089], ["Hf", 0.1708, 0.6718, 0.9038], ["Hf", 0.7464, 0.4105, 0.7012], ["O", 0.2032, 0.7327, 0.7644], ["O", 0.2899, 0.7791, 0.9147], ["O", 0.8923, 0.853, 0.4854], ["O", 0.0665, 0.6667, 0.4921], ["O", 0.9078, 0.3844, 0.9762], ["O", 0.3934, 0.3647, 0.5907], ["O", 0.7895, 0.605, 0.8501], ["Hf", 0.2429, 0.1219, 0.6561], ["O", 0.421, 0.393, 0.6748], ["O", 0.5863, 0.5228, 0.8721], ["O", 0.7694, 0.8554, 0.6515], ["Hf", 0.1635, 0.8336, 0.6002], ["O", 0.3302, 0.954, 0.6654], ["O", 0.505, 0.4428, 0.8], ["O", 0.2961, 0.3553, 0.7714], ["O", 0.5955, 0.4891, 0.724], ["Si", 0.6629, 0.6043, 0.5465], ["Hf", 0.5433, 0.1268, 0.9123], ["O", 0.3634, 0.5921, 0.7355], ["O", 0.7478, 0.6709, 0.5125], ["O", 0.8224, 0.0038, 0.9322], ["O", 0.1053, 0.9075, 0.8028], ["O", 0.3308, 0.4025, 0.9751], ["Hf", 0.0453, 0.3282, 0.6494], ["O", 0.8924, 0.3354, 0.6802], ["Hf", 0.9523, 0.054, 0.6146], ["O", 0.4264, 0.861, 0.977], ["O", 0.7926, 0.0431, 0.5961], ["O", 0.9403, 0.8794, 0.9805], ["O", 0.2801, 0.6585, 0.5361], ["O", 0.5474, 0.9367, 0.6359], ["O", 0.4758, 0.2685, 0.7456], ["Hf", 0.6805, 0.6375, 0.9048], ["O", 0.0051, 0.5848, 0.8903], ["O", 0.1331, 0.0763, 0.4763], ["O", 0.6796, 0.1927, 0.9452], ["O", 0.9147, 0.3053, 0.886], ["O", 0.417, 0.8113, 0.7586], ["O", 0.5, 0.8385, 0.5662], ["O", 0.7622, 0.7806, 0.7424], ["Hf", 0.6423, 0.6608, 0.7261], ["O", 0.716, 0.1301, 0.866], ["O", 0.4699, 0.1513, 0.8582], ["O", 0.086, 0.1764, 0.8182], ["O", 0.7999, 0.527, 0.7658], ["Hf", 0.4977, 0.2755, 0.6303], ["O", 0.148, 0.7081, 0.6477], ["O", 0.9413, 0.792, 0.697], ["O", 0.1167, 0.3675, 0.9155], ["O", 0.5147, 0.0376, 0.7222], ["Hf", 0.1204, 0.5812, 0.5483], ["O", 0.5994, 0.6588, 0.7911], ["O", 0.7215, 0.4861, 0.5602], ["O", 0.6291, 0.287, 0.6762], ["O", 0.9427, 0.0844, 0.8758], ["O", 0.6348, 0.1555, 0.4951], ["Hf", 0.6902, 0.5032, 0.8129], ["O", 0.8844, 0.3979, 0.4861], ["O", 0.5305, 0.7365, 0.8795], ["Hf", 0.1908, 0.2224, 0.7646], ["Hf", 0.6632, 0.8655, 0.5934], ["Hf", 0.0759, 0.2029, 0.8826], ["Hf", 0.4361, 0.8614, 0.9117], ["O", 0.1353, 0.7115, 0.8435], ["Hf", 0.8975, 0.66, 0.7378], ["Hf", 0.7388, 0.9344, 0.8739], ["O", 0.6074, 0.2344, 0.5884], ["O", 0.8472, 0.1563, 0.7999], ["Hf", 0.5134, 0.8005, 0.8168], ["O", 0.4056, 0.1373, 0.6298], ["O", 0.6302, 0.686, 0.5863], ["Hf", 0.9843, 0.0239, 0.8137], ["O", 0.0173, 0.902, 0.6271], ["O", 0.142, 0.0267, 0.8797], ["O", 0.0692, 0.1587, 0.6426], ["O", 0.7563, 0.2854, 0.7428], ["O", 0.817, 0.2437, 0.5347], ["O", 0.2232, 0.0076, 0.6011], ["O", 0.8286, 0.7969, 0.5769], ["Hf", 0.2973, 0.3593, 0.9137], ["O", 0.3819, 0.3871, 0.4917], ["O", 0.9454, 0.5584, 0.5438], ["O", 0.8901, 0.8931, 0.8425], ["O", 0.7755, 0.5886, 0.6925], ["O", 0.6111, 0.1828, 0.7958], ["O", 0.0415, 0.2463, 0.7354], ["O", 0.7264, 0.3433, 0.831], ["O", 0.0305, 0.7983, 0.9072], ["O", 0.3799, 0.0279, 0.5384], ["Si", 0.1105, 0.7724, 0.7988], ["Hf", 0.4424, 0.2604, 0.809], ["Hf", 0.4291, 0.5319, 0.8502], ["O", 0.2413, 0.1305, 0.7173], ["Hf", 0.9125, 0.7647, 0.6332], ["O", 0.386, 0.3678, 0.8587], ["O", 0.6371, 0.9772, 0.5446], ["O", 0.0318, 0.0666, 0.5594], ["Hf", 0.6116, 0.1725, 0.729], ["O", 0.1329, 0.629, 0.9688], ["O", 0.5473, 0.7527, 0.6917], ["O", 0.14, 0.4813, 0.6635]]}, "structure_after_r2scan": {"lattice_angstrom": [[11.81, 0.0, 0.0], [0.0, 11.81, 0.0], [0.0, 0.0, 31.703]], "sites_fractional": [["In", 0.9892, 0.9841, 0.4556], ["In", 0.2286, 0.2247, 0.4571], ["In", 0.0086, 0.4964, 0.4623], ["In", 0.2127, 0.7666, 0.4811], ["In", 0.5069, 0.0278, 0.4924], ["In", 0.7612, 0.2656, 0.4689], ["In", 0.4828, 0.5038, 0.4662], ["In", 0.7531, 0.765, 0.4521], ["P", 0.1245, 0.3704, 0.4138], ["P", 0.3878, 0.1145, 0.4245], ["P", 0.1301, 0.8668, 0.4157], ["P", 0.36, 0.6422, 0.4258], ["P", 0.6243, 0.3844, 0.423], ["P", 0.8653, 0.1272, 0.4195], ["P", 0.6029, 0.8898, 0.4257], ["P", 0.8761, 0.6212, 0.4157], ["In", 0.9947, 0.2448, 0.3714], ["In", 0.2564, 0.002, 0.3743], ["In", 0.0004, 0.7468, 0.3711], ["In", 0.2559, 0.5062, 0.374], ["In", 0.501, 0.2505, 0.3765], ["In", 0.7405, 0.9975, 0.3743], ["In", 0.4946, 0.7501, 0.3757], ["In", 0.7464, 0.4977, 0.3722], ["P", 0.125, 0.125, 0.3259], ["P", 0.375, 0.375, 0.3259], ["P", 0.125, 0.625, 0.3259], ["P", 0.375, 0.875, 0.3259], ["P", 0.625, 0.125, 0.3259], ["P", 0.875, 0.375, 0.3259], ["P", 0.625, 0.625, 0.3259], ["P", 0.875, 0.875, 0.3259], ["In", 0.0, 0.0, 0.2794], ["In", 0.25, 0.25, 0.2794], ["In", 0.0, 0.5, 0.2794], ["In", 0.25, 0.75, 0.2794], ["In", 0.5, 0.0, 0.2794], ["In", 0.75, 0.25, 0.2794], ["In", 0.5, 0.5, 0.2794], ["In", 0.75, 0.75, 0.2794], ["P", 0.125, 0.375, 0.2328], ["P", 0.375, 0.125, 0.2328], ["P", 0.125, 0.875, 0.2328], ["P", 0.375, 0.625, 0.2328], ["P", 0.625, 0.375, 0.2328], ["P", 0.875, 0.125, 0.2328], ["P", 0.625, 0.875, 0.2328], ["P", 0.875, 0.625, 0.2328], ["In", 0.0, 0.25, 0.1863], ["In", 0.25, 0.0, 0.1863], ["In", 0.0, 0.75, 0.1863], ["In", 0.25, 0.5, 0.1863], ["In", 0.5, 0.25, 0.1863], ["In", 0.75, 0.0, 0.1863], ["In", 0.5, 0.75, 0.1863], ["In", 0.75, 0.5, 0.1863], ["P", 0.125, 0.125, 0.1397], ["P", 0.375, 0.375, 0.1397], ["P", 0.125, 0.625, 0.1397], ["P", 0.375, 0.875, 0.1397], ["P", 0.625, 0.125, 0.1397], ["P", 0.875, 0.375, 0.1397], ["P", 0.625, 0.625, 0.1397], ["P", 0.875, 0.875, 0.1397], ["In", 0.0059, 0.996, 0.0916], ["In", 0.2516, 0.246, 0.0922], ["In", 0.9962, 0.5002, 0.0933], ["In", 0.252, 0.7496, 0.0959], ["In", 0.5002, 0.0047, 0.0906], ["In", 0.7467, 0.2495, 0.0907], ["In", 0.5027, 0.4973, 0.0932], ["In", 0.7544, 0.7482, 0.0933], ["P", 0.1208, 0.3729, 0.0471], ["P", 0.3754, 0.1287, 0.0401], ["P", 0.1467, 0.8772, 0.0479], ["P", 0.3732, 0.624, 0.049], ["P", 0.6211, 0.3812, 0.0397], ["P", 0.8712, 0.1182, 0.045], ["P", 0.637, 0.8778, 0.0454], ["P", 0.8777, 0.6267, 0.0442], ["In", 0.991, 0.2525, 0.0016], ["In", 0.2828, 0.9771, 0.9911], ["In", 0.0219, 0.7501, 0.004], ["In", 0.2232, 0.5258, 0.0052], ["In", 0.4552, 0.2987, 0.9972], ["In", 0.7842, 0.9645, 0.9959], ["In", 0.5116, 0.7399, 0.0071], ["In", 0.7563, 0.5034, 0.9952], ["O", 0.0385, 0.7345, 0.5732], ["Hf", 0.4521, 0.9035, 0.6945], ["Si", 0.3182, 0.6973, 0.7634], ["O", 0.2292, 0.2101, 0.8904], ["Hf", 0.4227, 0.6889, 0.5718], ["O", 0.9655, 0.3543, 0.5998], ["O", 0.0245, 0.5969, 0.717], ["Hf", 0.9031, 0.7255, 0.8603], ["O", 0.3176, 0.8066, 0.6016], ["O", 0.3795, 0.9101, 0.8485], ["O", 0.607, 0.6476, 0.9643], ["Hf", 0.9394, 0.4468, 0.9169], ["O", 0.6235, 0.9002, 0.8243], ["Hf", 0.811, 0.1769, 0.9162], ["O", 0.5305, 0.589, 0.5245], ["Hf", 0.1756, 0.0543, 0.5366], ["Hf", 0.8642, 0.4053, 0.5527], ["O", 0.7238, 0.0617, 0.729], ["O", 0.7589, 0.7806, 0.8962], ["Hf", 0.2787, 0.373, 0.5387], ["O", 0.3584, 0.6613, 0.8118], ["O", 0.1718, 0.8809, 0.5328], ["Hf", 0.8162, 0.9269, 0.7098], ["O", 0.43, 0.2579, 0.9348], ["O", 0.2161, 0.2948, 0.6496], ["Hf", 0.0058, 0.9655, 0.9249], ["Hf", 0.4183, 0.4368, 0.7362], ["O", 0.2803, 0.5399, 0.8947], ["O", 0.3864, 0.5916, 0.6188], ["Hf", 0.2897, 0.0592, 0.8617], ["O", 0.1957, 0.4747, 0.5836], ["Si", 0.7158, 0.2095, 0.8197], ["O", 0.8802, 0.0717, 0.6766], ["O", 0.946, 0.6055, 0.6394], ["O", 0.9818, 0.1635, 0.9436], ["O", 0.2261, 0.2222, 0.5267], ["Hf", 0.8752, 0.1765, 0.7295], ["Hf", 0.6902, 0.1374, 0.5552], ["O", 0.5786, 0.9584, 0.9107], ["O", 0.9658, 0.7166, 0.7952], ["Hf", 0.2907, 0.4615, 0.6364], ["O", 0.1345, 0.9842, 0.96], ["Hf", 0.9095, 0.7293, 0.5288], ["O", 0.9305, 0.014, 0.7526], ["O", 0.3685, 0.0292, 0.9209], ["Si", 0.0614, 0.6059, 0.6679], ["Hf", 0.3947, 0.9645, 0.5983], ["O", 0.2945, 0.1487, 0.8058], ["O", 0.783, 0.5315, 0.9308], ["O", 0.1445, 0.4554, 0.5073], ["Hf", 0.1559, 0.6729, 0.9023], ["Hf", 0.732, 0.4127, 0.703], ["O", 0.1865, 0.734, 0.762], ["O", 0.2715, 0.7831, 0.9153], ["O", 0.8893, 0.8524, 0.4853], ["O", 0.0627, 0.67, 0.4911], ["O", 0.8973, 0.3864, 0.9749], ["O", 0.3825, 0.3646, 0.5915], ["O", 0.7723, 0.6058, 0.8496], ["Hf", 0.2304, 0.122, 0.6572], ["O", 0.4105, 0.3966, 0.6748], ["O", 0.5706, 0.5223, 0.8718], ["O", 0.7602, 0.8592, 0.6519], ["Hf", 0.1545, 0.838, 0.6013], ["O", 0.3161, 0.9528, 0.665], ["O", 0.4888, 0.4446, 0.7998], ["O", 0.2792, 0.3576, 0.7702], ["O", 0.5811, 0.4933, 0.7248], ["Si", 0.6575, 0.6064, 0.5464], ["Hf", 0.5254, 0.1269, 0.9125], ["O", 0.3451, 0.5926, 0.7327], ["O", 0.7439, 0.6705, 0.5122], ["O", 0.8075, 0.0064, 0.9309], ["O", 0.0881, 0.9053, 0.8025], ["O", 0.32, 0.4073, 0.9735], ["Hf", 0.0354, 0.3254, 0.6554], ["O", 0.8728, 0.3348, 0.6811], ["Hf", 0.9399, 0.0577, 0.6145], ["O", 0.4165, 0.862, 0.9757], ["O", 0.7787, 0.0384, 0.5954], ["O", 0.9278, 0.8784, 0.9776], ["O", 0.2787, 0.6619, 0.5341], ["O", 0.5366, 0.9398, 0.6362], ["O", 0.4604, 0.2698, 0.7458], ["Hf", 0.6625, 0.6375, 0.9048], ["O", 0.9892, 0.5893, 0.8879], ["O", 0.1288, 0.0789, 0.4756], ["O", 0.6625, 0.1923, 0.9449], ["O", 0.8974, 0.3096, 0.8854], ["O", 0.401, 0.8104, 0.7571], ["O", 0.4935, 0.8436, 0.5663], ["O", 0.7507, 0.7827, 0.7427], ["Hf", 0.6289, 0.6644, 0.7261], ["O", 0.7011, 0.1323, 0.8656], ["O", 0.454, 0.1518, 0.8582], ["O", 0.0668, 0.1831, 0.8159], ["O", 0.7858, 0.5252, 0.7661], ["Hf", 0.4847, 0.2752, 0.6312], ["O", 0.1327, 0.7129, 0.6489], ["O", 0.9299, 0.7938, 0.6981], ["O", 0.1012, 0.3719, 0.9136], ["O", 0.5006, 0.0377, 0.7223], ["Hf", 0.1197, 0.585, 0.5471], ["O", 0.5851, 0.6615, 0.7906], ["O", 0.7179, 0.4894, 0.5607], ["O", 0.6147, 0.2871, 0.677], ["O", 0.9261, 0.0892, 0.8747], ["O", 0.6292, 0.1582, 0.4943], ["Hf", 0.6731, 0.5044, 0.8126], ["O", 0.8835, 0.3932, 0.4882], ["O", 0.5085, 0.7335, 0.8776], ["Hf", 0.1748, 0.2258, 0.7639], ["Hf", 0.6574, 0.8722, 0.5935], ["Hf", 0.0585, 0.2081, 0.8811], ["Hf", 0.4198, 0.8597, 0.911], ["O", 0.1393, 0.7097, 0.8417], ["Hf", 0.8835, 0.6601, 0.7389], ["Hf", 0.7197, 0.9374, 0.8726], ["O", 0.5904, 0.2299, 0.5883], ["O", 0.8313, 0.1573, 0.7993], ["Hf", 0.4947, 0.8015, 0.816], ["O", 0.3928, 0.1377, 0.6307], ["O", 0.6226, 0.6897, 0.5853], ["Hf", 0.9707, 0.0246, 0.8139], ["O", 0.0059, 0.9072, 0.6266], ["O", 0.1224, 0.0303, 0.8759], ["O", 0.06, 0.158, 0.6425], ["O", 0.74, 0.2867, 0.744], ["O", 0.8073, 0.2472, 0.5376], ["O", 0.2135, 0.0108, 0.6007], ["O", 0.822, 0.7972, 0.5771], ["Hf", 0.2815, 0.3614, 0.913], ["O", 0.3783, 0.3839, 0.491], ["O", 0.9447, 0.5566, 0.542], ["O", 0.8702, 0.897, 0.841], ["O", 0.7632, 0.5914, 0.6934], ["O", 0.5956, 0.1818, 0.7959], ["O", 0.0316, 0.2541, 0.7284], ["O", 0.7091, 0.3441, 0.8303], ["O", 0.016, 0.8026, 0.9034], ["O", 0.372, 0.0306, 0.5381], ["Si", 0.0989, 0.7704, 0.7991], ["Hf", 0.4265, 0.2615, 0.8093], ["Hf", 0.4132, 0.5343, 0.8501], ["O", 0.2273, 0.1292, 0.7184], ["Hf", 0.9032, 0.769, 0.6344], ["O", 0.3687, 0.3698, 0.8579], ["O", 0.6311, 0.978, 0.5421], ["O", 0.0202, 0.0692, 0.5589], ["Hf", 0.5963, 0.1736, 0.7296], ["O", 0.1169, 0.6279, 0.9671], ["O", 0.5367, 0.7556, 0.6909], ["O", 0.1279, 0.4844, 0.6625]]}, "definitions": "The barrier for holes is the channel's valence edge less the insulator's, and that for electrons is the insulator's conduction edge less the channel's. By our own rule, the glass's valence edge passes over one filled level for every 20 anions, which in oxides usually puts it 0.2 to 0.7 eV under the highest, and with nitrogen can put it further. Its conduction edge passes over up to as many empty levels that are spread over fewer than ten atoms.", "run_times": ["r²SCAN and HSE06 on the channel's crystal in our DFT code (8 atoms): 28 s on 16 vCPUs (AMD EPYC).", "melt, quench and vibrations of the glass with PET-MAD, 6 runs (99 atoms): 1,576 to 2,757 s each on 4 vCPUs (AMD EPYC).", "r²SCAN relaxation of the glass in our DFT code, 6 runs (99 atoms): 158 to 299 s each on 16 vCPUs (AMD EPYC, Intel Xeon).", "levels of the glass in our DFT code, once with HSE06 and twice with dielectric-dependent PBE0, 6 runs (99 atoms): 419 to 753 s each on 16 vCPUs (AMD EPYC, Intel Xeon).", "melt and quench of the insulator on the channel with PET-MAD, 10 runs (241 atoms): 789 to 1,068 s each on 16 vCPUs (AMD EPYC, Intel Xeon).", "r²SCAN relaxation of the stack in our DFT code, 10 runs (241 atoms): 368 to 852 s each on 16 vCPUs (AMD EPYC, Intel Xeon)."]}